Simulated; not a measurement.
{"material": "amorphous As₂₆Se₆₉S₅", "nominal_atomic_percent": {"As": 26.0, "S": 5.0, "Se": 69.0}, "how_its_cells_were_made": "A learned potential (a NEP) cooled 6 melts of about 100 atoms (starting temperature 1200 K) at 0.7 K/ps, under 0.3 GPa, and another, PET-MAD, annealed them. VASP, in r²SCAN+rVV10 without spin, then relaxed each glass's atoms and volume at 0 K. The melts were cooled under a load, which was chosen to bring six trial glasses near their measured densities. So fast a quench leaves more disorder than a real glass has, and the composition may really crystallise or unmix.", "cell": "Number 3 of 6. One cell's values scatter about the glass's.", "atoms_in_the_cell": {"As": 26, "S": 5, "Se": 69}, "structure": {"method": "A learned potential's quench, last relaxed in r²SCAN+rVV10 by our DFT code.", "cubic_cell_side_angstrom": 14.591, "positions_angstrom": {"As": [[6.49, 0.14, 13.96], [11.86, 10.0, 2.76], [6.51, 7.7, 2.83], [10.11, 5.11, 0.04], [7.28, 10.93, 1.12], [10.57, 2.54, 2.12], [11.44, 2.44, 5.63], [10.76, 10.51, 13.33], [1.17, 6.08, 2.87], [13.41, 12.87, 7.87], [9.36, 4.94, 9.72], [3.5, 7.1, 10.73], [5.44, 8.41, 14.02], [2.92, 10.68, 5.49], [0.85, 3.61, 12.64], [11.57, 4.45, 8.57], [6.01, 12.29, 6.14], [5.87, 0.5, 3.76], [0.28, 11.88, 3.33], [8.31, 12.9, 11.79], [9.85, 13.06, 6.95], [3.35, 10.5, 1.81], [0.82, 11.43, 13.95], [6.84, 7.25, 9.41], [9.65, 14.57, 3.62], [5.82, 13.85, 9.17]], "S": [[6.27, 14.38, 6.99], [4.87, 6.17, 9.12], [11.84, 12.43, 12.78], [0.95, 4.16, 5.85], [1.07, 1.17, 7.6]], "Se": [[2.53, 3.85, 10.88], [2.93, 5.09, 6.17], [12.54, 9.09, 14.18], [4.36, 7.55, 3.93], [5.03, 11.55, 0.42], [0.43, 8.37, 3.15], [8.64, 2.64, 9.59], [4.21, 0.9, 2.12], [11.69, 13.7, 9.39], [1.92, 8.71, 6.59], [11.7, 3.3, 0.08], [0.14, 6.16, 0.67], [1.89, 5.39, 13.89], [3.42, 6.49, 2.01], [8.87, 14.59, 13.44], [2.21, 12.97, 12.64], [12.48, 2.99, 3.5], [7.37, 10.8, 8.88], [5.54, 6.04, 13.71], [13.34, 11.97, 11.18], [12.69, 6.57, 8.69], [4.51, 3.4, 5.82], [8.57, 3.9, 13.23], [4.95, 12.9, 4.05], [4.82, 1.43, 9.38], [14.53, 10.13, 12.07], [12.05, 1.49, 9.18], [7.42, 5.68, 12.26], [7.74, 0.15, 2.18], [5.95, 13.11, 12.24], [6.26, 9.02, 7.88], [9.15, 2.02, 4.89], [3.94, 11.67, 7.4], [0.53, 0.01, 12.96], [9.88, 7.17, 4.03], [9.53, 10.86, 7.87], [0.41, 3.25, 7.8], [9.2, 4.53, 2.22], [5.64, 3.89, 3.79], [10.5, 9.78, 11.04], [12.62, 13.18, 1.15], [2.75, 9.12, 9.68], [11.95, 12.17, 6.08], [7.01, 9.98, 3.32], [2.08, 9.49, 14.58], [4.0, 1.27, 11.58], [5.85, 9.36, 11.79], [8.72, 12.68, 4.83], [3.96, 10.55, 11.17], [1.57, 1.83, 14.1], [13.68, 13.96, 3.1], [7.75, 8.85, 14.51], [13.92, 0.24, 6.56], [5.68, 2.21, 12.88], [8.2, 14.07, 9.67], [1.57, 5.87, 10.0], [2.16, 12.59, 1.93], [10.69, 12.01, 1.86], [10.42, 7.49, 11.39], [7.68, 6.95, 4.8], [8.11, 5.82, 7.91], [10.5, 2.02, 10.87], [1.17, 12.31, 5.53], [4.26, 3.34, 2.04], [14.48, 8.55, 5.43], [10.72, 9.28, 4.77], [11.09, 8.26, 1.32], [12.64, 6.75, 11.02], [11.02, 4.72, 6.26]]}}, "density": {"method": "The volume that VASP's r²SCAN+rVV10 gave after the learned potential's quench.", "known_error": "It was about 4% under the measured density in 32 chalcogenide glasses and films.", "g_per_cm3": 4.04}, "thermal_conductivity": {"method": "Calculated by the harmonic theory of Allen and Feldman, in r²SCAN+rVV10 without spin, by our plane-wave PAW DFT code. That relaxed the cell's atoms again at its volume, to 0.003 eV/Å, and found its force constants by perturbation theory, at 300 eV and Γ. They were interpolated to 4×4×4 wavevectors, with the long-ranged forces of the Born charges. A mode's diffusivity sums its couplings to the others by the heat flux, and we gave that sum's delta function a Gaussian's standard deviation of 0.37 meV, which is four spacings of the lower half of the modes. The modes have Bose–Einstein statistics, and the structure is frozen at every temperature. Anharmonicity, the long free paths of sound waves, any electrons' heat and a film's interfaces are left out.", "known_error": "It usually reads low, and it failed its check on changes. For about 35 chalcogenide glasses and films at room temperature, it gave a median of about 0.75 of the measured value, and 0.6 to 1.15 for eight in ten. Most bulk selenides read about 0.7, as did Ge₂Sb₂Te₅, the best-measured film, while one laboratory's films and two Te-rich glasses mostly read high. It followed the changes among bulk Ge–Ga–Se glasses, but among like tellurides it did worse than assuming none. Other temperatures are unchecked, and many such glasses soften or crystallise below 600 K.", "at_300_k_w_per_m_k": 0.134, "along_x_y_and_z_at_300_k_w_per_m_k": [0.111, 0.14, 0.15], "by_temperature_w_per_m_k": {"100 K": 0.122, "150 K": 0.129, "200 K": 0.132, "250 K": 0.133, "300 K": 0.134, "400 K": 0.135, "500 K": 0.135, "600 K": 0.136}}, "dielectric_response": {"method": "Perturbation theory in r²SCAN+rVV10 by our DFT code, on one shifted k-point, with the ions' part from the harmonic modes at Γ. One soft mode can dominate that part in a cell.", "known_error": "These weren't checked against measurements, and defect levels in a quenched cell's gap can inflate them. In 99 chalcogenide cells the electronic constant was a median 6% above that of a method in VASP, and the static one 9%.", "electronic_dielectric_constant": 7.12, "static_dielectric_constant": 9.31, "mean_born_charges_e": {"As": 1.59, "S": -0.86, "Se": -0.54}}, "run_times": ["r²SCAN+rVV10 relaxation, perturbation theory with a field and Allen–Feldman sums in our DFT code (100 atoms): 1,093 s on 16 vCPUs (AMD EPYC)."]}